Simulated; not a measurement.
{"formula": "Sc2VTe4", "space_group": "Cm", "property": "magnetic ground state among collinear orders", "method": {"name": "r²SCAN+rVV10", "program": "dft", "known_error": "On insulators without a U in our tests, it told rightly whether a magnet has a net moment or is an antiferromagnet in 124 of 135, missed measured ordered moments by 0.4 μB on average, and gave an order to 9 of 22 that really have none. Its competing phases and elements may have used one too. Put on one zero, their energies agreed within 0.13 meV per atom in nine of ten, but about one magnetic run in fifty ended in another state."}, "notes": ["The moments are spins alone, and a site's is that within a sphere whose radius is about 0.4 of its atom's shortest bond.", "The values with spin–orbit coupling rest on a further run, with no atom moved and the spins started along c. All the others leave it out.", "Without a U, the gap in r²SCAN+rVV10 of a compound with moments on an open d shell can be several times too narrow.", "With spin–orbit coupling a gap in r²SCAN+rVV10 is usually too narrow, so it needn't be nearer the real one than the gap without."], "caution": "Some of these results are doubtful; see the notes after them.", "values": {"magnetic_order": "antiferromagnetic", "kind_of_order_is_decided_in_this_method": true, "net_moment_μB_per_formula_unit": 0.0, "site_moments_μB": {"V": [2.46, -2.46]}, "with_spin_orbit": {"sizes_of_spin_moments_μB": {"V": 2.46}}, "without_it_on_the_same_k_points": {"sizes_of_spin_moments_μB": {"V": 2.46}}, "list_of_orders": [{"order": "the ground state's order (spins opposed in all of the V–V pairs at 4.08 Å, none at 7.11 Å and half at 7.74 Å)", "energy_meV_per_magnetic_atom": -22}, {"order": "spins opposed in all of the V–V pairs at 4.08 Å, half at 7.11 Å and half at 7.74 Å", "energy_meV_per_magnetic_atom": -21}, {"order": "spins opposed in all of the V–V pairs at 4.08 Å, all at 7.11 Å and half at 7.74 Å", "energy_meV_per_magnetic_atom": -19.6}, {"order": "spins opposed in none of the V–V pairs at 4.08 Å, all at 7.11 Å and none at 7.74 Å", "energy_meV_per_magnetic_atom": -6.2}, {"order": "parallel spins", "energy_meV_per_magnetic_atom": 0}]}, "structure": {"cell": {"a": 14.959, "b": 4.059, "c": 7.108, "beta": 117.18}, "sites": [["Sc", "2a", 0, 0, 0], ["Sc", "2a", 0.2602, 0, 0.2872], ["V", "2a", 0.5125, 0, 0.5727], ["Te", "2a", 0.139, 0, 0.8323], ["Te", "2a", 0.3717, 0, 0.7386], ["Te", "2a", 0.6246, 0, 0.3267], ["Te", "2a", 0.8949, 0, 0.2702]], "relaxed_in": "r²SCAN+rVV10", "starting_structure": "a calculated one, made by putting other elements into a structure from the Materials Project or the Crystallography Open Database and relaxing it with the learned potential PET-OMat"}, "ground_state": {"method": "r²SCAN+rVV10", "program": "dft", "energy_above_hull_meV_per_atom": 11}, "notes_on_the_results": {"notes": ["By their coarse meshes of k-points, the list's energies can be several meV off.", "Spins are opposed in all of the V–V pairs at 4.06 Å. The spins form alternating (110) layers, 3.9 Å apart.", "This is the lowest state found from eight collinear starts. The list's distances and energies, per V, are from rougher runs with fewer k-points, on the structure relaxed from parallel spins. With the two compared states relaxed and with the full k-points, this state lies 25 meV per V below parallel spins. The list leaves out further states, from −1.2 up."]}}